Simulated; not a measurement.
{"material": "amorphous Ge₄₀Te₃₇Se₂₃", "nominal_atomic_percent": {"Ge": 40.0, "Se": 23.0, "Te": 37.0}, "how_its_cells_were_made": "A learned potential (a NEP) cooled 6 melts of about 100 atoms (starting temperature 1200 K) at 0.7 K/ps, under 0.3 GPa, and another, PET-MAD, annealed them. VASP, in r²SCAN+rVV10 without spin, then relaxed each glass's atoms and volume at 0 K. The melts were cooled under a load, which was chosen to bring six trial glasses near their measured densities. So fast a quench leaves more disorder than a real glass has, and the composition may really crystallise or unmix.", "cell": "Number 3 of 6. One cell's values scatter about the glass's.", "atoms_in_the_cell": {"Ge": 40, "Se": 23, "Te": 37}, "structure": {"method": "A learned potential's quench, last relaxed in r²SCAN+rVV10 by our DFT code.", "cubic_cell_side_angstrom": 14.48, "positions_angstrom": {"Ge": [[9.42, 0.48, 12.85], [9.75, 6.04, 9.36], [2.62, 1.58, 10.06], [0.3, 13.48, 9.56], [6.05, 1.93, 11.65], [11.46, 3.46, 10.81], [3.33, 2.97, 14.23], [12.65, 5.81, 6.26], [8.63, 7.95, 0.03], [8.7, 1.59, 8.23], [7.07, 8.91, 9.42], [5.57, 2.32, 4.53], [8.02, 11.45, 0.3], [8.3, 13.93, 6.79], [0.35, 0.55, 3.69], [2.9, 13.73, 1.71], [10.67, 6.51, 3.17], [10.78, 1.87, 4.75], [2.01, 2.34, 3.37], [13.38, 0.61, 11.06], [2.66, 4.86, 5.23], [11.82, 7.42, 13.12], [8.47, 0.5, 2.16], [3.9, 4.98, 1.45], [13.35, 11.82, 1.6], [4.55, 9.68, 6.53], [5.07, 7.64, 0.32], [0.52, 8.73, 14.35], [13.11, 8.99, 4.53], [8.78, 9.72, 11.53], [9.08, 4.0, 5.11], [11.27, 12.87, 9.24], [8.66, 13.45, 10.88], [1.11, 7.9, 6.99], [2.05, 7.97, 12.58], [0.25, 4.98, 13.44], [1.63, 10.68, 4.08], [3.05, 10.33, 9.8], [6.18, 11.93, 4.01], [13.22, 10.43, 10.84]], "Se": [[9.94, 9.89, 14.13], [6.36, 10.57, 7.77], [6.93, 0.58, 9.81], [9.25, 4.43, 11.07], [9.1, 6.52, 4.95], [0.85, 11.92, 11.43], [0.84, 8.05, 4.32], [5.82, 5.49, 14.26], [11.42, 12.21, 11.51], [4.07, 3.15, 8.94], [2.99, 2.4, 5.59], [4.74, 9.97, 4.18], [3.18, 7.34, 1.69], [11.37, 0.77, 9.31], [7.68, 7.62, 12.38], [13.12, 9.72, 13.3], [12.52, 5.19, 3.95], [2.21, 13.51, 4.15], [11.52, 8.72, 2.77], [13.65, 14.29, 1.79], [2.43, 5.63, 12.66], [1.41, 4.58, 3.1], [3.86, 1.67, 1.92]], "Te": [[2.31, 10.81, 7.16], [0.27, 13.78, 13.1], [5.22, 4.28, 10.91], [5.46, 5.0, 3.75], [13.79, 6.61, 0.82], [11.11, 4.34, 7.77], [13.32, 1.47, 5.65], [9.96, 13.37, 0.42], [10.66, 2.28, 2.17], [5.46, 12.79, 1.68], [4.0, 7.15, 7.07], [11.05, 8.15, 10.23], [0.64, 2.6, 14.42], [4.29, 9.26, 12.82], [11.66, 1.91, 13.06], [13.16, 5.69, 11.45], [9.93, 5.77, 0.72], [7.6, 2.21, 13.71], [3.84, 0.59, 12.22], [6.91, 11.99, 12.28], [1.04, 8.49, 10.21], [6.9, 8.62, 1.85], [1.48, 10.82, 1.16], [5.79, 13.62, 5.98], [9.67, 13.81, 4.49], [7.71, 6.79, 7.99], [0.31, 2.73, 10.3], [2.54, 14.07, 8.39], [8.61, 11.06, 3.94], [7.78, 3.58, 2.76], [13.44, 11.56, 4.36], [13.39, 11.95, 8.01], [0.55, 5.13, 7.13], [9.45, 11.72, 7.78], [12.3, 8.34, 6.91], [7.05, 3.3, 6.76], [4.55, 7.95, 9.8]]}}, "density": {"method": "The volume that VASP's r²SCAN+rVV10 gave after the learned potential's quench.", "known_error": "It was about 4% under the measured density in 32 chalcogenide glasses and films.", "g_per_cm3": 5.17}, "thermal_conductivity": {"method": "Calculated by the harmonic theory of Allen and Feldman, in r²SCAN+rVV10 without spin, by our plane-wave PAW DFT code. That relaxed the cell's atoms again at its volume, to 0.003 eV/Å, and found its force constants by perturbation theory, at 300 eV and Γ. They were interpolated to 4×4×4 wavevectors. The long-ranged forces of the Born charges are left out in this cell, and the levels there are smeared by 0.05 eV. A mode's diffusivity sums its couplings to the others by the heat flux, and we gave that sum's delta function a Gaussian's standard deviation of 0.33 meV, which is four spacings of the lower half of the modes. The modes have Bose–Einstein statistics, and the structure is frozen at every temperature. Anharmonicity, the long free paths of sound waves, any electrons' heat and a film's interfaces are left out.", "known_error": "It usually reads low, and it failed its check on changes. For about 35 chalcogenide glasses and films at room temperature, it gave a median of about 0.75 of the measured value, and 0.6 to 1.15 for eight in ten. Most bulk selenides read about 0.7, as did Ge₂Sb₂Te₅, the best-measured film, while one laboratory's films and two Te-rich glasses mostly read high. It followed the changes among bulk Ge–Ga–Se glasses, but among like tellurides it did worse than assuming none. Other temperatures are unchecked, and many such glasses soften or crystallise below 600 K.", "at_300_k_w_per_m_k": 0.155, "along_x_y_and_z_at_300_k_w_per_m_k": [0.177, 0.145, 0.144], "by_temperature_w_per_m_k": {"100 K": 0.143, "150 K": 0.15, "200 K": 0.153, "250 K": 0.155, "300 K": 0.155, "400 K": 0.156, "500 K": 0.157, "600 K": 0.157}, "notes_on_the_results": {"cautions": ["Its response to a field was very uneven, or off by over 10% by the program's estimate, so it was run again without the field."]}}, "run_times": ["r²SCAN+rVV10 relaxation, perturbation theory with a field and Allen–Feldman sums in our DFT code (100 atoms): 1,144 s on 16 vCPUs (AMD EPYC).", "r²SCAN+rVV10 relaxation, perturbation theory and Allen–Feldman sums in our DFT code (100 atoms): 1,013 s on 16 vCPUs (AMD EPYC)."]}